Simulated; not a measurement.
{"film": "amorphous In–Ga oxide (In:Ga = 1:1)", "defect": "one added H", "series": "Added H atoms in amorphous In–Ga oxide (In:Ga = 1:1), from site to site", "method": "Plane-wave PAW DFT in our DFT code, at the one k-point (¼, ¼, ¼) and at the film's own fixed lattice. r²SCAN found the structures, with the middle of a smooth cutoff at 330 eV in the searches and then at 540 eV. HSE06, DD-PBE0 and HISS are single points at those structures, at 510 eV. DD-PBE0 has 1/ε∞ = 0.275 of exact exchange, by the film's calculated ε∞, and HISS is a double range-separated hybrid. An even number of electrons was relaxed without spin, and then tested for a lower magnetic state in r²SCAN, but in the hybrids only at saddles with a narrow gap. \"HSE06, relaxed\" is no single point, but has each structure converged again in HSE06. At each charge DFT relaxed starting structures about the site, and for a full shell that stayed there a learned potential proposed more. The lowest form at the site was taken, which needn't be the lowest in the cell. Where hops were searched, it then settled, step by step, into any lower minimum that it reaches with its electrons kept, either over less than 0.2 eV or, if that minimum is no hop away, by a way no higher than its lowest hop. Values are for the settled form unless they say otherwise. H was searched throughout one sphere, of radius 3.5 Å about an O, so its forms lie at different places. At +1 it's a hydroxyl. At −1 it was searched as H⁻ on metal, and separately as a hydroxyl beside two electrons that metals trap within 4.2 Å of the H, and a level takes the lower of those in each method unless it says otherwise. That second search mostly began by drawing two metals together as the O between them made way. It had no learned potential, hops or settling, so how fast its form arises is unknown, and charge 0 wasn't started from it. A hop moves an O or H by over 1.5 Å to another site, or changes what an H is bonded to. It keeps any trapped electrons at every minimum and saddle on its way, and in r²SCAN has a barrier back of at least 0.15 eV. Its barrier is r²SCAN's highest saddle over the start, with no zero-point energy or correction for images. Where it has several, those within 0.1 eV of that one were tested too, and some lower ones, as where its prefactor is large. Its rate adds the waiting time over any of them that lengthens the wait by a quarter or more in some method. An untested one may still be the slowest. A rate is along that one way, and counts no time in any minimum but the start. A hop's end may fall further. A single hop may be undone, so these aren't the activation energies of diffusion. Climbing-image nudged elastic bands (NEBs) ran towards the likeliest neighbouring minima. A saddle was sought at each hump, and any that converged was relaxed down both sides, until saddles, or NEBs with no hump, joined the two ends, or a few rounds had run. The lowest hops found are given, with each sort of end in turn. Rates are from harmonic transition-state theory with quantum modes and no thermal expansion, times Skodje and Truhlar's tunnelling factor for a parabolic barrier. A prefactor is one saddle's rate divided by exp(−barrier/kT), so it includes the zero-point energy, which the barrier leaves out. Every method's rate has r²SCAN's prefactor, in which any other mode within 15 cm⁻¹ of zero counts as 15. The modes are the whole cell's, at the lower cutoff. Structures and charges are r²SCAN's. In, Ga and Zn count as bonded to O within 2.65, 2.35 and 2.5 Å, and to H within 2.45, 2.2 and 2.25. A bond to O is broken or made if it passes that by 0.15 Å on both sides. Coordinates are in Å from the O, the vacant site, the H or the middle of two H.", "film's_making": "The film is modelled by 8 cubic, periodic and stoichiometric cells of 180 atoms, with no surface and no hydrogen of their own. A learned potential cooled each from a melt, at 10 K/ps from 1,900 to 700 K, at no pressure. r²SCAN relaxed the cells to zero pressure, though a cube keeps a shear stress of about 1 GPa, and aged them: it put a vacancy (neutral, and +2) or a proton at each O, or a hydride beside each metal atom, relaxed, undid that and relaxed again, and kept any form that was over 0.04 eV lower with no O–O or metal–metal bond. A wider search can still find lower ones. A sputtered or ALD film isn't made so, and its structure may differ.", "known_errors": "At 34 sites r²SCAN's search was repeated with twice the effort and another seed. Of their 50 lowest barriers, 37 stayed within 0.05 eV. The rest moved by a median of 24%, and three several-fold, mostly as the defect began in another form. At the full cutoff and with opposite finite differences, 12 hops' r²SCAN prefactors moved by 0.08 of a decade (root mean square; 20%), but the harmonic approximation itself wasn't tested. Converged again in cells eight times as large, in r²SCAN at the lower cutoff, 61 barriers moved by 0.10 eV (root mean square; 12% of their mean), and most where the defect rearranges the film widely. Nine more had saddles whose filled level lay over r²SCAN's conduction edge or within 0.3 eV of it, and at least four of those ionised. Even with their electrons kept at the defect, the nine fell by 25% on average (17% in HSE06 at those structures), and two by over 75%. At the same structures, 31 r²SCAN barriers differed in VASP by 0.05 eV (root mean square; 6%). Against the RPA at the same structures, 36 barriers of defects with H were on average 12% lower in r²SCAN, and 7 to 8% in HSE06 and DD-PBE0, while HISS's scattered by 12%. For 24 of bare vacancies, the root mean square difference was 5% in HSE06 and DD-PBE0, 10% in r²SCAN and 14% in HISS. ", "lab_check": "We found no measurement of single hops in a film, or of H⁻'s, so only H⁺'s long-range diffusion was tested. For H⁺ in crystalline In₂O₃, HSE06's diffusivity at 450 °C was 6 times the measured one, within our bar of 30 times, but its activation energy was 44% (0.21 eV) too high, which misses our bar of 25%. In amorphous InGaZnO₄, HSE06's diffusivity (a geometric mean of eight cells) was off from four measured ones by a factor of 12 (from the logarithms' root mean square), within the bar of 30, being about 12 times too low at 100 °C and 19 times too high at 400. Its activation energy was 54% (0.44 eV) over the slope through those four, which misses the bar of 25%, and the other methods' were 46 to 68% over. The search was widened after the first comparison, in which HSE06 had a factor of 14 and 61%. The four are from one study, by way of a later paper's figure, of films rich in H whose ratio we took to be 1:1:1, and don't lie on one line: deuterium's slope up to 200 °C is 0.89 eV, and H's from 300 °C is 1.29. In crystalline ZnO, where we set no bar as measured slopes disagree, HSE06's diffusivity at 300 °C was about 85 times two measured ones, which traps may lower. Models of films' anneals and transistors' drift that were built on like calculations have missed their tests against measurements.", "cell": {"atoms": "In36 Ga36 O108", "side_Å": 13.21, "film's_density_g/cm³": 6.02}, "site": "cell 2, site 105, an O that was chosen at random, apart from its cell's others", "charges": [{"charge": "+1", "start": {"hydrogen_is": "a hydroxyl", "hydrogen": [{"nearest_O_Å": 0.971, "next_O_Å": 2.23, "between_those_O_Å": 2.88, "nearest_O's_metals": "Ga at 1.95 Å (5 O), In at 2.09 Å (6 O), In at 2.49 Å (6 O)", "Bader_charge_e": 0.62}]}, "search": "18 relaxations at neighbouring places, 40 NEBs and 34 saddles", "hops": [{"hop": "the proton moves to another O", "saddles_on_the_way": 1, "H_moves_Å": [1.28], "film's_change": {"furthest_move": "O by 0.57 Å", "move_over_0.5_Å": "2 O", "bonds_broken": "1 In–O", "bonds_made": "1 In–O"}, "saddle": {"its_unstable_mode_moves_most": "H", "hydrogen": [{"nearest_O_Å": 1.239, "next_O_Å": 1.27, "between_those_O_Å": 2.49, "nearest_O's_metals": "Ga at 1.88 Å (4 O), In at 2.32 Å (5 O), In at 2.61 Å (6 O)", "Bader_charge_e": 0.62}], "atoms_within_3.5_Å_of_the_moving_H_xyz": "H 0.00 0.00 0.00; O 0.74 0.82 0.55; O -0.54 -1.02 -0.52; Ga 0.92 0.42 2.38; In 0.30 -2.53 0.61; In 2.47 0.26 -0.89; O -1.38 1.35 -2.09; O 2.07 -1.79 -0.90; O 0.81 -1.39 2.41; Ga -2.54 1.36 -0.66; Ga -2.22 -1.63 -1.26; O 1.72 2.11 -1.61; O -3.14 -0.36 -0.19; O 1.03 -0.27 -3.14; O -2.09 2.59 0.62; In 0.65 -2.20 -2.50; O -0.65 1.12 3.24", "imaginary_wavenumber_cm⁻¹": 1176}, "end": {"hydrogen_is": "a hydroxyl", "hydrogen": [{"nearest_O_Å": 0.983, "next_O_Å": 2.1, "between_those_O_Å": 3.0, "nearest_O's_metals": "Ga at 1.91 Å (4 O), In at 2.44 Å (6 O), In at 2.50 Å (5 O)", "Bader_charge_e": 0.61}]}, "end_over_the_start_eV": {"r²SCAN": 0.29, "HSE06": 0.28, "DD-PBE0": 0.28, "HISS": 0.27, "HSE06, relaxed": 0.3}, "barrier_eV": {"r²SCAN": 0.57, "HSE06": 0.6, "DD-PBE0": 0.62, "HISS": 0.68, "HSE06, relaxed": 0.62}, "barrier's_range_across_methods": {"eV": 0.11, "percent_of_their_mean": 18}, "repeats": [{"method": "Exact exchange with RPA correlation in our DFT code, on r²SCAN's orbitals, with a screening cutoff of 200 eV and at the same k-point and structures. The program warns of so coarse a mesh, but in one InGaZnO₄ cell a 2×2×2 one moved a level and two barriers by under 0.01 eV (about 1% of a barrier).", "barrier_eV": 0.67}], "zero-point_change_eV": -0.13, "rates": {"100 °C": {"prefactor_THz": 730.0, "log10_of_the_rate_per_second": {"r²SCAN": 7.1, "HSE06": 6.8, "DD-PBE0": 6.5, "HISS": 5.6, "HSE06, relaxed": 6.4}, "range_in_decades": 1.5, "H's_rate_over_D's": 5.7}, "250 °C": {"prefactor_THz": 160.0, "log10_of_the_rate_per_second": {"r²SCAN": 8.7, "HSE06": 8.4, "DD-PBE0": 8.2, "HISS": 7.6, "HSE06, relaxed": 8.2}, "range_in_decades": 1.1, "H's_rate_over_D's": 3.4}, "400 °C": {"prefactor_THz": 75.0, "log10_of_the_rate_per_second": {"r²SCAN": 9.6, "HSE06": 9.4, "DD-PBE0": 9.2, "HISS": 8.7, "HSE06, relaxed": 9.2}, "range_in_decades": 0.8, "H's_rate_over_D's": 2.6}}}, {"hop": "the proton moves to another O", "saddles_on_the_way": 3, "at_the_highest": "a rearrangement on the way", "H_moves_Å": [3.12], "film's_change": {"furthest_move": "O by 1.45 Å", "move_over_0.5_Å": "4 O, 3 In and 1 Ga", "bonds_broken": "4 In–O and 2 Ga–O", "bonds_made": "4 In–O and 1 Ga–O"}, "saddle": {"its_unstable_mode_moves_most": "O", "hydrogen": [{"nearest_O_Å": 0.987, "next_O_Å": 1.77, "between_those_O_Å": 2.72, "nearest_O's_metals": "Ga at 1.89 Å (4 O), Ga at 2.11 Å (5 O), In at 2.57 Å (5 O)", "Bader_charge_e": 0.62}], "moving_O's_metals": "In at 2.03 Å (5 O), In at 2.05 Å (5 O), In at 2.27 Å (6 O)", "atoms_within_3.5_Å_of_the_moving_O_xyz": "O 0.00 0.00 0.00; In 0.82 0.87 -1.64; In 0.94 -0.70 1.68; In -1.96 0.24 1.11; O 0.79 -2.53 0.78; O -2.55 -1.05 -0.41; O -1.07 2.18 1.58; O -0.79 -0.55 2.76; H 2.75 0.80 0.70; In 0.99 -2.48 -1.27; O -0.86 0.79 -2.77; O 2.97 0.64 -0.25; O 1.87 1.33 2.15; O 1.96 -0.67 -2.46; Ga 0.65 2.72 1.94; In -2.20 -0.78 -2.55; O 1.71 2.69 -1.38", "imaginary_wavenumber_cm⁻¹": 53}, "end": {"hydrogen_is": "a hydroxyl", "hydrogen": [{"nearest_O_Å": 0.987, "next_O_Å": 1.74, "between_those_O_Å": 2.7, "nearest_O's_metals": "Ga at 1.88 Å (4 O), Ga at 2.08 Å (5 O), In at 2.64 Å (5 O)", "Bader_charge_e": 0.62}]}, "end_over_the_start_eV": {"r²SCAN": 0.76, "HSE06": 0.56, "DD-PBE0": 0.51, "HISS": 0.32, "HSE06, relaxed": 0.53}, "barrier_eV": {"r²SCAN": 0.91, "HSE06": 0.76, "DD-PBE0": 0.73, "HISS": 0.61, "HSE06, relaxed": 0.8}, "barrier's_range_across_methods": {"eV": 0.29, "percent_of_their_mean": 39}, "zero-point_change_eV": 0.04, "other_saddles_that_slow_it": [{"over_r²SCAN's_highest_eV": {"r²SCAN": -0.18, "HSE06": -0.06, "DD-PBE0": -0.02, "HISS": 0.12}, "imaginary_wavenumber_cm⁻¹": 55, "zero-point_change_eV": -0.04, "prefactor_THz": {"100 °C": 11.0, "250 °C": 7.5, "400 °C": 5.9}}], "rates": {"100 °C": {"prefactor_THz": 1.1, "log10_of_the_rate_per_second": {"r²SCAN": -0.2, "HSE06": 1.7, "DD-PBE0": 2.2, "HISS": 3.0, "HSE06, relaxed": 1.2}, "range_in_decades": 3.2, "H's_rate_over_D's": 1.1}, "250 °C": {"prefactor_THz": 1.4, "log10_of_the_rate_per_second": {"r²SCAN": 3.4, "HSE06": 4.8, "DD-PBE0": 5.1, "HISS": 5.7, "HSE06, relaxed": 4.4}, "range_in_decades": 2.3, "H's_rate_over_D's": 1.1}, "400 °C": {"prefactor_THz": 1.5, "log10_of_the_rate_per_second": {"r²SCAN": 5.4, "HSE06": 6.4, "DD-PBE0": 6.6, "HISS": 7.1, "HSE06, relaxed": 6.1}, "range_in_decades": 1.7, "H's_rate_over_D's": 1.1}}, "notes": ["Its rates, and H's over D's (in r²SCAN), count the other saddle given too, while the barrier and the prefactor beside them are those of r²SCAN's highest alone. A height over it is from single points at both saddles, as the search left them, with spin tested only at a narrow gap. Relaxed HSE06 takes HSE06's."]}, {"hop": "the proton moves to another O", "saddles_on_the_way": 3, "H_moves_Å": [3.75], "film's_change": {"furthest_move": "O by 0.61 Å", "move_over_0.5_Å": "2 O", "bonds_broken": "1 In–O", "bonds_made": "1 In–O"}, "saddle": {"its_unstable_mode_moves_most": "H", "hydrogen": [{"nearest_O_Å": 1.214, "next_O_Å": 1.28, "between_those_O_Å": 2.48, "nearest_O's_metals": "Ga at 1.96 Å (5 O), In at 2.14 Å (5 O), In at 2.37 Å (5 O)", "Bader_charge_e": 0.61}], "atoms_within_3.5_Å_of_the_moving_H_xyz": "H 0.00 0.00 0.00; O -0.50 0.38 1.04; O 0.29 -0.43 -1.17; In -1.63 -1.65 0.59; Ga 0.88 1.20 -1.92; O -2.53 -0.14 -0.59; Ga -2.09 1.45 0.64; O 1.31 2.44 -0.64; O -0.12 -2.19 1.87; In 0.29 -0.39 2.88; In -1.72 -0.19 -2.54; O -0.80 1.65 -2.55; Ga 1.05 -1.88 -2.50; Ga 2.28 2.42 0.91", "imaginary_wavenumber_cm⁻¹": 1076}, "end": {"hydrogen_is": "a hydroxyl", "hydrogen": [{"nearest_O_Å": 0.979, "next_O_Å": 2.07, "between_those_O_Å": 2.94, "nearest_O's_metals": "Ga at 2.00 Å (5 O), In at 2.15 Å (5 O), In at 2.51 Å (5 O)", "Bader_charge_e": 0.6}]}, "end_over_the_start_eV": {"r²SCAN": 0.76, "HSE06": 0.75, "DD-PBE0": 0.75, "HISS": 0.77, "HSE06, relaxed": 0.77}, "barrier_eV": {"r²SCAN": 1.03, "HSE06": 1.03, "DD-PBE0": 1.04, "HISS": 1.12, "HSE06, relaxed": 1.04}, "barrier's_range_across_methods": {"eV": 0.09, "percent_of_their_mean": 9}, "zero-point_change_eV": -0.12, "rates": {"100 °C": {"prefactor_THz": 710.0, "log10_of_the_rate_per_second": {"r²SCAN": 1.0, "HSE06": 1.0, "DD-PBE0": 0.8, "HISS": -0.3, "HSE06, relaxed": 0.8}, "range_in_decades": 1.3, "H's_rate_over_D's": 5.1}, "250 °C": {"prefactor_THz": 180.0, "log10_of_the_rate_per_second": {"r²SCAN": 4.4, "HSE06": 4.4, "DD-PBE0": 4.2, "HISS": 3.5, "HSE06, relaxed": 4.3}, "range_in_decades": 0.9, "H's_rate_over_D's": 3.2}, "400 °C": {"prefactor_THz": 93.0, "log10_of_the_rate_per_second": {"r²SCAN": 6.3, "HSE06": 6.3, "DD-PBE0": 6.2, "HISS": 5.6, "HSE06, relaxed": 6.2}, "range_in_decades": 0.7, "H's_rate_over_D's": 2.5}}}]}, {"charge": "−1", "start": {"hydrogen_is": "H on metal", "hydrogen": [{"nearest_O_Å": 2.351, "its_metals": "Ga at 1.71 Å (4 O), In at 1.98 Å (5 O)", "Bader_charge_e": -0.46}]}, "search": "22 relaxations at neighbouring places, 21 NEBs and 22 saddles", "ionising": "It can give electrons to the conduction band, as it becomes a hydroxyl. In r²SCAN the lowest such way found has its top 1.07 eV over the start. That is only an upper bound, and has no rate, since the band lies well over its true edge at this k-point.", "hops": [{"hop": "H moves among the metals", "saddles_on_the_way": 2, "H_moves_Å": [3.74], "film's_change": {"furthest_move": "O by 0.83 Å", "move_over_0.5_Å": "2 O and 1 In", "bonds_made": "1 Ga–O"}, "saddle": {"its_unstable_mode_moves_most": "H", "hydrogen": [{"nearest_O_Å": 2.278, "its_metals": "In at 1.79 Å (4 O), In at 2.25 Å (5 O)", "Bader_charge_e": -0.39}], "atoms_within_3.5_Å_of_the_moving_H_xyz": "H 0.00 0.00 0.00; In 1.12 -1.25 -0.62; In 0.91 2.06 -0.10; O -0.99 1.72 -1.13; O 2.08 0.68 1.09; O 0.45 -0.41 -2.50; O -0.86 0.64 2.35; Ga 0.95 -0.09 2.42; O 1.00 -1.99 1.45; O -1.94 -1.80 1.29; Ga -1.03 0.60 -2.93; Ga -2.52 -0.22 1.98; Ga -0.56 -2.83 1.87; In -3.10 1.49 -0.65", "imaginary_wavenumber_cm⁻¹": 98}, "end": {"hydrogen_is": "H on metal", "hydrogen": [{"nearest_O_Å": 2.525, "its_metals": "In at 1.79 Å (5 O)", "Bader_charge_e": -0.42}]}, "end_over_the_start_eV": {"r²SCAN": 0.55, "HSE06": 0.67, "DD-PBE0": 0.71, "HISS": 0.94}, "barrier_eV": {"r²SCAN": 0.74, "HSE06": 0.85, "DD-PBE0": 0.89, "HISS": 1.17, "HSE06, relaxed": 0.85}, "barrier's_range_across_methods": {"eV": 0.43, "percent_of_their_mean": 48}, "repeats": [{"method": "Exact exchange with RPA correlation in our DFT code, on r²SCAN's orbitals, with a screening cutoff of 200 eV and at the same k-point and structures. The program warns of so coarse a mesh, but in one InGaZnO₄ cell a 2×2×2 one moved a level and two barriers by under 0.01 eV (about 1% of a barrier).", "barrier_eV": 0.85}], "zero-point_change_eV": -0.09, "rates": {"100 °C": {"prefactor_THz": 66.0, "log10_of_the_rate_per_second": {"r²SCAN": 3.9, "HSE06": 2.4, "DD-PBE0": 1.7, "HISS": -1.9, "HSE06, relaxed": 2.3}, "range_in_decades": 5.8, "H's_rate_over_D's": 1.1}, "250 °C": {"prefactor_THz": 45.0, "log10_of_the_rate_per_second": {"r²SCAN": 6.6, "HSE06": 5.5, "DD-PBE0": 5.0, "HISS": 2.4, "HSE06, relaxed": 5.4}, "range_in_decades": 4.1, "H's_rate_over_D's": 1.1}, "400 °C": {"prefactor_THz": 39.0, "log10_of_the_rate_per_second": {"r²SCAN": 8.1, "HSE06": 7.2, "DD-PBE0": 6.9, "HISS": 4.9, "HSE06, relaxed": 7.2}, "range_in_decades": 3.2, "H's_rate_over_D's": 1.1}}, "notes": ["At the end, relaxing in HSE06 led to another structure, with a move of 0.6 Å, so that has no value."]}, {"hop": "H moves among the metals", "saddles_on_the_way": 1, "H_moves_Å": [3.0], "film's_change": {"furthest_move": "O by 0.68 Å", "move_over_0.5_Å": "7 O", "bonds_broken": "2 In–O", "bonds_made": "2 In–O"}, "saddle": {"its_unstable_mode_moves_most": "H", "hydrogen": [{"nearest_O_Å": 2.452, "its_metals": "In at 1.91 Å (5 O), Ga at 2.11 Å (4 O)", "Bader_charge_e": -0.45}], "atoms_within_3.5_Å_of_the_moving_H_xyz": "H 0.00 0.00 0.00; In -1.17 0.77 1.31; Ga -0.56 -2.02 0.24; O -2.09 -1.12 0.62; O 0.35 0.18 2.62; O 0.66 -2.41 -1.09; O 2.69 -0.03 -0.46; O -2.34 1.73 -0.14; O 1.47 2.52 0.60; O 0.27 -2.54 1.86; In 2.04 -1.23 -2.14; In -3.07 -0.12 -0.96; O -1.35 0.74 -2.97; Ga 2.96 1.77 -0.37", "imaginary_wavenumber_cm⁻¹": 164}, "end": {"hydrogen_is": "H on metal", "hydrogen": [{"nearest_O_Å": 2.443, "its_metals": "Ga at 1.64 Å (4 O), In at 2.37 Å (5 O)", "Bader_charge_e": -0.46}]}, "end_over_the_start_eV": {"r²SCAN": 0.61, "HSE06": 0.65, "DD-PBE0": 0.68, "HISS": 0.79, "HSE06, relaxed": 0.63}, "barrier_eV": {"r²SCAN": 0.86, "HSE06": 0.84, "DD-PBE0": 0.85, "HISS": 0.9, "HSE06, relaxed": 0.84}, "barrier's_range_across_methods": {"eV": 0.06, "percent_of_their_mean": 7}, "zero-point_change_eV": -0.04, "rates": {"100 °C": {"prefactor_THz": 43.0, "log10_of_the_rate_per_second": {"r²SCAN": 2.0, "HSE06": 2.2, "DD-PBE0": 2.1, "HISS": 1.5, "HSE06, relaxed": 2.3}, "range_in_decades": 0.8, "H's_rate_over_D's": 1.3}, "250 °C": {"prefactor_THz": 35.0, "log10_of_the_rate_per_second": {"r²SCAN": 5.2, "HSE06": 5.4, "DD-PBE0": 5.3, "HISS": 4.9, "HSE06, relaxed": 5.5}, "range_in_decades": 0.6, "H's_rate_over_D's": 1.2}, "400 °C": {"prefactor_THz": 32.0, "log10_of_the_rate_per_second": {"r²SCAN": 7.1, "HSE06": 7.2, "DD-PBE0": 7.1, "HISS": 6.8, "HSE06, relaxed": 7.2}, "range_in_decades": 0.5, "H's_rate_over_D's": 1.2}}}]}], "note_on_the_runs": "A run of rough relaxations has up to four, with the time of all and the steps of the longest.", "run_times": ["rough r²SCAN relaxations of a search, in our DFT code, 11 runs (181 atoms): 193 to 634 s each on 8 vCPUs (AMD EPYC, Intel Xeon).", "rough r²SCAN bands, with their saddles and descents, in our DFT code, 61 runs (181 atoms): 111 to 2,789 s each on 8 vCPUs (AMD EPYC, Intel Xeon).", "r²SCAN saddle search and single point, in our DFT code, 6 runs (181 atoms): 228 to 642 s each on 8 vCPUs (AMD EPYC).", "single points in HSE06, DD-PBE0, HISS, with the search for lower states, in our DFT code, 10 runs (181 atoms): 38 to 47 s each on one H200.", "HSE06 saddle search and single point, in our DFT code, 5 runs (181 atoms): 29 to 66 s each on one H200.", "r²SCAN relaxation and single point, in our DFT code, 5 runs (181 atoms): 290 to 560 s each on 8 vCPUs (AMD EPYC, Intel Xeon).", "HSE06 relaxation and single point, in our DFT code, 5 runs (181 atoms): 22 s each on one H200.", "the whole cell's rough r²SCAN force constants, by finite differences, in our DFT code, 7 runs (181 atoms): 188 to 212 s each on one H200.", "single point with r²SCAN, then the RPA, in our DFT code, 4 runs (181 atoms): 97 to 104 s each on one H200.", "the whole cell's rough r²SCAN force constants, by finite differences, in our DFT code, 2 runs (181 atoms): 225 to 230 s each on one H100.", "single points in r²SCAN, HSE06, DD-PBE0, HISS, with the search for lower states, in our DFT code, 3 runs (181 atoms): 45 to 52 s each on one H100."]}